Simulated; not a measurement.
{"film": "amorphous In–Zn oxide (In:Zn = 1:2)", "defect": "one added H", "method": "Plane-wave PAW DFT in VASP 6.6.1, with the potentials In_d, Ga_d_GW, Zn, O and H, at 450 eV, in a periodic amorphous cell of about 72 metal atoms, made self-consistent at the one k-point (¼, ¼, ¼). Each run begins with a rough one in PBEsol, which in a charged cell gives a BRMIX warning, as it starts from neutral atoms. Every run is a single point at a structure that r²SCAN relaxed in our DFT code, in a cell that a learned potential had quenched. A defect's structure is a minimum from a search about one site. It needn't be the lowest there, nor its charge the stable one. The cell has one defect for about 100 O, and a uniform background cancels any charge. Its O are matched to the perfect film's by the least movement, which also names any vacant site, and a distance from the defect is from the nearest of that site and its H. r²SCAN and LAK are meta-GGAs, and HSE06 is a screened hybrid. A quadrupole coupling, as NMR sees it, is C_Q = eQV_zz/h, where V_zz is the largest principal value in size of the electric field gradient at the nucleus, with the atoms at rest and no spin. η is that tensor's asymmetry, from 0 to 1, and near 1 the sign of C_Q means little. Q is 2.85783 for ²H, −25.58 for ¹⁷O, 772 for ¹¹⁵In, 107 for ⁷¹Ga and 122 for ⁶⁷Zn, in mb (Pyykkö, Mol. Phys. 116, 1328, 2018), the last good to 8%. The cores are frozen, so their polarisation is left out. The atoms described are any H, any hydroxyl's O, the nearest metal to any H on metal and, where electrons are trapped, the nearby metal or pair of metals whose spheres gain most s electrons in r²SCAN. Beside an H, those must also match the metals that hold the electrons in our DFT code. If that leaves no O or no metal, the most changed one is added, which is that within 4 Å whose 1s level the defect moves most, up or down. In, Ga and Zn count as bonded to O within 2.65, 2.35 and 2.5 Å, and to H within 2.45, 2.2 and 2.25, and H to O within 1.3.", "film's_making": "The film is modelled by 7 cubic, periodic and stoichiometric cells of 156 atoms, with no surface and no hydrogen of their own. A learned potential cooled each from a melt, at 10 K/ps from 1,900 to 700 K, at no pressure. 1 more of this film's cells was dropped for beginning to crystallise. r²SCAN relaxed the cells to zero pressure, though a cube keeps a shear stress of about 1 GPa, and aged them: it put a vacancy (neutral, and +2) or a proton at each O, or a hydride beside each metal atom, relaxed, undid that and relaxed again, and kept any form that was over 0.04 eV lower with no O–O or metal–metal bond. A wider search can still find lower ones. A sputtered or ALD film isn't made so, and its structure may differ.", "known_errors": "Against PySCF's r²SCAN with all electrons in 11 small molecules, the gradients at In, Ga and Zn were on average 10 to 12% too small with the usual potentials, and 2 to 4% with semicore ones, which free the next s and p shells. With either they were about 4% too small at O, and 3% too large at H. In four cells of amorphous InGaZnO₄, semicore potentials raised In's by 10%, Ga's by 9% and Zn's by 4%. No value here is corrected for that. In five defects' cells with the usual potentials, a cutoff of 600 eV or four k-points moved an element's in r²SCAN by under 1% on average. No larger cell was tried, and no second code has repeated a film.", "lab_check": "Against seven measured couplings of Zn, Ga and O in crystalline oxides and hydroxides, r²SCAN's median miss was 20%, which misses our bar of 15%, LAK's 20% and HSE06's 18%. r²SCAN's were 20 to 26% too small at three Ga, 43% at the one Zn, and up to 17% too large at three O. With semicore potentials, which we tried afterwards, its median miss was 18%. We found none at In or H, or in a film.", "series": "Quadrupole couplings: added H atoms in amorphous In–Zn oxide (In:Zn = 1:2)", "cell": {"name": "cell 5, site 74", "atoms_with_no_defect": "In24 Zn48 O84", "side_Å": 12.48, "film's_density_g/cm³": 6.17}, "charge": "−1", "hydrogen_is": "a hydroxyl", "atoms_within_4_Å_of_the_defect_or_described_below,_by_their_numbers_in_this_cell,_xyz_in_Å": "H 156: 0.00 0.00 0.00; O 74: -0.30 -0.93 -0.14; O 100: 0.64 1.58 0.42; Zn 45: 1.30 -1.92 -0.51; Zn 70: 0.50 0.71 2.22; In 5: -2.05 -0.93 -1.36; In 1: -0.89 2.42 -0.80; O 149: -1.40 0.85 -2.19; Zn 26: 2.53 1.07 -0.06; O 148: 2.86 -0.84 -0.71; In 12: -2.39 0.40 1.96; O 129: 2.59 0.57 1.87; O 137: -2.52 2.12 0.54; O 138: -3.36 -0.45 0.11; O 141: 1.47 -2.81 1.31; Zn 62: -0.54 -2.93 1.71; O 154: -1.79 -1.67 2.47; O 113: 0.87 -0.63 3.59; Zn 64: 0.80 3.27 1.75; O 84: 0.58 3.11 -2.16; O 147: -1.62 -2.79 -2.13; In 8: 2.53 -1.46 2.56; In 11: 0.32 1.54 -3.61", "about_this_form": ["In r²SCAN this form's highest filled level lies over the conduction edge or within 0.3 eV of it, so in a larger cell the band may take its electrons.", "Its H is bonded as at charge +1, and metals nearby trap the two further electrons. Except in Ga-rich films with no In, such forms nearly always lie over their site's form at +1 in HSE06, even with the Fermi level at the conduction edge.", "The film doesn't go back once this defect is undone, so its changes include a lasting rearrangement."], "nuclei": [{"nucleus": "²H of atom 156", "is": "a hydroxyl's H", "neighbours_(and_how_many_O_each_metal_has)": "nearest O at 0.984 and 1.75 Å; its O has Zn at 1.92 Å (4 O), In at 2.14 Å (4 O)", "C_Q_MHz": {"r²SCAN": 0.23, "LAK": 0.229, "HSE06": 0.231}, "η": {"r²SCAN": 0.07, "LAK": 0.07, "HSE06": 0.07}}, {"nucleus": "¹⁷O of atom 74", "is": "a hydroxyl's O", "neighbours_(and_how_many_O_each_metal_has)": "Zn at 1.92 Å (4 O), In at 2.14 Å (4 O); H at 0.984 Å", "from_the_defect_Å": 0.98, "in_the_perfect_film": "Zn at 1.92 Å (4 O), Zn at 1.99 Å (4 O), Zn at 2.08 Å (5 O), In at 2.10 Å (4 O)", "moved_from_there_Å": 0.54, "in_the_perfect_film_in_r²SCAN": {"C_Q_MHz": -2.66, "η": 0.4}, "C_Q_MHz": {"r²SCAN": -5.27, "LAK": -5.56, "HSE06": -5.31}, "η": {"r²SCAN": 0.87, "LAK": 0.76, "HSE06": 0.92}}, {"nucleus": "¹¹⁵In of atom 12", "is": "a metal with a share of the trapped electrons", "neighbours": "O at 2.16, 2.21, 2.24 and 2.25 Å; nearest metal Zn at 2.88 Å", "from_the_defect_Å": 3.12, "in_the_perfect_film": "O at 2.04, 2.07, 2.18, 2.18 and 2.28 Å; nearest metal Zn at 2.98 Å", "moved_from_there_Å": 0.3, "s_electrons_gained_in_r²SCAN": 0.15, "in_the_perfect_film_in_r²SCAN": {"C_Q_MHz": -284, "η": 0.91}, "C_Q_MHz": {"r²SCAN": 246, "LAK": 253, "HSE06": 266}, "η": {"r²SCAN": 0.88, "LAK": 0.91, "HSE06": 0.85}}], "other_atoms_within_4_Å": {"columns": "the atom (and its neighbours), its distance from the defect in Å, C_Q in MHz in the perfect film in r²SCAN, the same here in r²SCAN, LAK and HSE06, and η here in r²SCAN", "rows": ["O 100 (InZn3, was In2Zn2) 1.75 -3.10 1.22 1.11 1.24 0.60", "Zn 45 (4 O) 2.37 23.1 19.9 20.3 20.4 0.28", "Zn 70 (4 O) 2.38 13.3 -21.9 -21.8 -22.6 0.53", "In 5 (4 O) 2.63 -209 284 284 301 0.53", "In 1 (6 O) 2.70 -138 206 206 217 0.18", "O 149 (In4) 2.73 -2.27 -3.31 -3.13 -3.50 0.14", "Zn 26 (4 O) 2.75 15.4 -21.1 -21.3 -21.9 0.60", "O 148 (Zn4) 3.07 1.84 -1.61 -1.58 -1.61 0.52", "O 129 (InZn3, was Zn4) 3.24 -2.11 -3.06 -2.91 -3.22 0.71", "O 137 (In3Zn) 3.34 -2.99 2.01 1.95 2.37 0.78", "O 138 (In3Zn) 3.39 2.70 2.09 1.90 2.32 0.93", "O 141 (InZn3) 3.43 -3.18 2.09 2.03 2.12 0.73", "Zn 62 (4 O, was 5 O) 3.44 -16.2 -16.5 -17.1 -17.8 0.46", "O 154 (InZn3) 3.47 3.13 -2.94 -2.79 -3.01 0.47", "O 113 (In2Zn2) 3.75 -3.24 -1.52 -1.36 -1.74 0.61", "Zn 64 (4 O, was 5 O) 3.80 -6.2 23.6 24.1 24.1 0.69", "O 84 (In3, was In2Zn) 3.83 1.86 -5.89 -5.55 -6.24 0.86", "O 147 (InZn3) 3.87 -3.15 -3.98 -3.80 -4.15 0.49", "In 8 (5 O, was 4 O) 3.88 158 235 233 249 0.52", "In 11 (6 O) 3.94 251 167 165 177 0.30"]}, "run_times": ["r²SCAN ground state, with core levels and field gradients, in VASP, 2 runs (156 to 157 atoms): 503 to 573 s each on 16 vCPUs (AMD EPYC).", "LAK ground state, with core levels and field gradients, in VASP (157 atoms): 769 s on 16 vCPUs (AMD EPYC).", "HSE06 ground state, with core levels and field gradients, in VASP (157 atoms): 3,428 s on 16 vCPUs (Intel Xeon)."]}